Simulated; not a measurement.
{"step": "SiHCH3* → CH3* + SiH*", "face": "tetragonal MoSi₂(110)", "about": "Part of a network of reactions for the thermal atomic layer deposition of MoSi2 on itself. The slab was cut from the crystal at rev-vdW-DF2's lattice (a = 3.215, c = 7.867 Å), and is 6.8 Å thick, with its lowest 50% of atoms held and Mo and Si outermost. In rev-vdW-DF2 its surface energy is 8% above that of the lowest face that was tried, (112), at chemical potentials midway between those of the film's equilibria with its two neighbouring solids. In rev-vdW-DF2's tests of this slab with Cl, CO and an adatom, a finer k-mesh than the energies' moved an energy of adsorption by up to 0.005 eV (0.2%), a wider cell (where the site was the same) by 0.007 eV (0.3%), and more held layers by 0.04 eV (2.1%), where the percentages are of those energies' mean size. The film is taken to be this form of the crystal, though it may grow in another, or be amorphous.", "method": "Plane-wave PAW DFT in our DFT code. rev-vdW-DF2 made the structures and vibrations, from starts that learned potentials proposed, and r²SCAN+rVV10, optB88-vdW and RPBE are single points on those structures. optB88-vdW is close kin to rev-vdW-DF2, so their agreement shows little, and RPBE has no dispersion, so it binds large fragments too weakly. A star marks what is adsorbed. Each fragment is alone in its cell on a clean face, where a film that grows is crowded and rough. Energies are electronic, with no zero-point energy unless they say so. The slab is Mo28Si56, with its lowest 42 atoms held, in a cell of 1.25 nm² by 25 Å, with a dipole correction. Its k-mesh is 2×2 shifted for structures and 3×3 for energies, which are extrapolated from a Gaussian smearing of 0.2 eV. Each energy had a search for lower electronic states. rev-vdW-DF2's also tested for a magnet, and the other methods have spin only where it found one. Wavenumbers are with the slab held still, so by the reduced mass the stretch of a bond to one of its atoms is too low, by up to about half where that atom is much the lighter. Reactants and products are each at their lowest found, and apart, from runs that aren't among those timed here. Atoms count as bonded within 1.22 times the sum of their covalent radii plus 0.1 Å, and hollows of different stacking aren't told apart.", "search": "The learned potential PET-MAD began 18 scans and 40 guesses with the bonds half made, and refined the lowest, which it also tried at 24 other places. Another learned potential climbed from 32 copies of the lowest tops. DFT tried 2 of the lowest paths, and a lower one may exist. Moves between sites and conformers are taken to be faster than the step. One calculator jumped between all these structures, which is the likely cause of any warning on its trajectory's energy.", "known_errors": ["Against 15 barriers of small molecules on Ru, Rh, Ir and NiAl, derived from measurements (three are those of functionals that match molecular beams, one of them RPBE), the mean absolute error was 0.41 eV (46% of the mean size) in rev-vdW-DF2, 0.50 (55%) in r²SCAN+rVV10, 0.35 (39%) in optB88-vdW and 0.16 (18%) in RPBE. On average rev-vdW-DF2 put the 7 from the gas 0.56 eV (77%) too low, the 5 splittings on the surface 0.29 eV (31%) too low and the 3 recombinations 0.28 eV (22%) too high. In rev-vdW-DF2, 29 differences between them of over 0.2 eV (0.87 on average) were 58% off, and 86% had the right sign. So rev-vdW-DF2 missed our pass mark (0.2 eV and 25%, with differences under 50% off and 85% right in sign). RPBE met it. Trends between faces are barely tested. No measured case had a halogen, a precursor or a large ligand, or was on Mo or a silicide.", "A random 162 steps were searched again on PET-MAD alone, about three times as hard and from another seed. In rev-vdW-DF2 its top was over 0.1 eV lower (about 14% of a typical barrier) in 24, and that much higher in 11. Only 10 of the lower ones were converged saddles that lead to the products, and those were at most 0.5 eV lower.", "As a test of the program alone, VASP made r²SCAN+rVV10 single points on the same structures for 1099 steps of smaller fragments without spin. Its barriers differed from our DFT code's by a mean 0.004 eV (0.6% of their mean size), and by at most 0.03."], "outcome": "The top is a saddle that was converged on DFT's forces, with a negative curvature along its mode. DFT relaxations from its two sides gave the structures before and after it. Those could stop at 0.05 eV/Å, so either may be a shelf and no true minimum.", "top_above_the_reactants_eV": {"rev-vdW-DF2": 1.01, "r²SCAN+rVV10": 1.09, "optB88-vdW": 1.0, "RPBE": 1.15, "range": "0.15 eV, 14% of their mean size (0.09 eV without RPBE)"}, "reaction_energy_eV": {"rev-vdW-DF2": 0.59, "r²SCAN+rVV10": 0.64, "optB88-vdW": 0.58, "RPBE": 0.79, "range": "0.21 eV, 32% of their mean size (0.06 eV without RPBE)", "signs": "agree"}, "rates": {"about": "By transition-state theory, at kT/h over the highest in free energy of the top and the two sides, with no tunnelling, diffusion or count of equivalent paths. Where two fragments meet, a constant is per site, and is to be multiplied by both coverages. The adsorbate's atoms vibrate harmonically on a rigid slab, with imaginary modes and those under 50 cm⁻¹ raised to that, which understates the entropy of what is loosely bound.", "°C": [200, 300, 400], "forward": {"rev-vdW-DF2_zero_point_change_to_the_top_eV": -0.01, "rev-vdW-DF2_prefactor_over_the_top_at_300_°C_per_s": "3.4e+12", "log10_rate_constant_per_s": {"rev-vdW-DF2": [1.8, 3.7, 5.1], "r²SCAN+rVV10": [1.0, 3.0, 4.4], "optB88-vdW": [2.0, 3.8, 5.2], "RPBE": [0.3, 2.5, 4.0], "range": [1.7, 1.3, 1.2], "range_without_RPBE": [1.0, 0.8, 0.8]}}, "backward": {"rev-vdW-DF2_zero_point_change_to_the_top_eV": 0.01, "rev-vdW-DF2_prefactor_over_the_top_at_300_°C_per_s": "9.8e+12", "log10_rate_constant_per_s": {"rev-vdW-DF2": [8.4, 9.2, 9.8], "r²SCAN+rVV10": [8.0, 8.9, 9.5], "optB88-vdW": [8.3, 9.2, 9.8], "RPBE": [9.0, 9.7, 10.2], "range": [1.0, 0.8, 0.7], "range_without_RPBE": [0.4, 0.3, 0.3]}}}, "in_rev-vdW-DF2": {"apart": {"SiHCH3*": "Si to 1 Mo and 2 Si; H to 1 Mo", "CH3*": "C to 1 Mo and 1 Si; H to 1 Mo", "SiH*": "Si to 2 Mo and 2 Si"}, "along_the_path": {"before": {"eV_against_the_top_on_the_structures_mesh": -0.36, "parting_C1–Si5_Å": 1.92, "bonded": "H to 1 Mo; Si to 1 Mo and 2 Si"}, "top": {"eV_against_the_top_on_the_structures_mesh": 0.0, "parting_C1–Si5_Å": 2.39, "bonded": "C to 1 Mo; Si to 2 Mo and 2 Si"}, "after": {"eV_against_the_top_on_the_structures_mesh": -0.23, "parting_C1–Si5_Å": 3.28, "bonded": "C to 1 Mo; Si to 2 Mo and 2 Si"}}, "at_the_top": {"bonds_to_the_slab_Å": {"C1–Mo(s)": [2.43], "Si5–Si(s)": [2.26, 2.26], "Si5–Mo(s)": [2.63, 3.11]}, "own_bonds_Å": {"C1–H2": 1.1, "C1–H3": 1.1, "C1–H4": 1.1, "C1–Si5": 2.39, "Si5–H6": 1.49}, "bader_charge_e": -0.41, "bader_charges_e": {"C1": -0.41, "H2": -0.0, "H3": 0.02, "H4": -0.0, "Si5": 0.6, "H6": -0.61}, "work_function_eV": {"clean": 4.45, "with_it": 4.39}, "d_band_centre_of_the_bonded_atoms_when_clean_eV": -0.11, "largest_move_of_a_slab_atom_Å": 0.22, "wavenumbers_cm-1": "226i 75 151 196 291 326 379 454 576 694 711 1155 1388 1417 2129 2926 3003 3010", "structure_Å": "C1 0.00 0.00 2.44; H2 -0.93 -0.11 3.01; H3 0.22 1.07 2.41; H4 0.82 -0.46 3.01; Si5 -0.45 -2.23 1.69; H6 -0.52 -2.55 3.15; Mo(s) -0.06 -0.23 0.02; Si(s) 0.93 -2.84 0.01; Si(s) -1.95 -2.28 0.01; Mo(s) -0.93 -4.73 -0.08"}}, "run_times": ["a search for a fragment's poses with the learned potential PET-MAD (90 atoms): 309 s on 16 vCPUs (Intel Xeon).", "a search for a step's saddles with the learned potential PET-MAD (90 atoms): 1,388 s on 16 vCPUs (AMD EPYC).", "rev-vdW-DF2 search for a saddle and its ends in our DFT code, with the learned potential PET-MAD choosing the steps (90 atoms): 1,118 s on 16 vCPUs (Intel Xeon).", "rev-vdW-DF2 relaxation of a slab in our DFT code (84 atoms): 23 s on 16 vCPUs (AMD EPYC).", "rev-vdW-DF2 single point on a slab in our DFT code, with a search for lower electronic states, 3 runs (84 to 90 atoms): 23 to 313 s each on 16 vCPUs (AMD EPYC).", "r²SCAN+rVV10 single point on a slab in our DFT code, with a search for lower electronic states, 2 runs (84 to 90 atoms): 89 to 165 s each on 16 vCPUs (AMD EPYC).", "optB88-vdW single point on a slab in our DFT code, with a search for lower electronic states, 2 runs (84 to 90 atoms): 34 to 58 s each on 16 vCPUs (AMD EPYC).", "RPBE single point on a slab in our DFT code, with a search for lower electronic states, 2 runs (84 to 90 atoms): 37 to 68 s each on 16 vCPUs (AMD EPYC, Intel Xeon).", "searches for saddles and their ends with a learned potential, and not DFT (90 atoms): 19 s on one shared H100.", "rev-vdW-DF2 force constants of an adsorbate by finite differences in our DFT code (90 atoms): 761 s on 16 vCPUs (Intel Xeon)."]}